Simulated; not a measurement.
{"film": "amorphous Al₃O₃N", "guest": "Ge", "charge": "+2", "method": "Plane-wave PAW DFT in our DFT code, at Γ, in fixed periodic cells with one added atom of the guest. Many starts were proposed by a learned potential, and r²SCAN found every structure here, with a cutoff of 330 eV, coarse grids and a held total spin. Energies are single points at those structures, with a free spin and the program's search for lower electronic states, in r²SCAN, r²SCAN+rVV10 and PBEsol at 570 eV, and in HSE06 and DD-PBE0 at 510 eV. (The cutoffs are smooth, and the program's warnings quote their upper ends, 10% higher.) Another method may prefer another site, spin or path than r²SCAN's. DD-PBE0 is PBE0 with 1/ε∞ of exact exchange, here 0.31. A full shell with a wide gap was tested for a magnetic state only in r²SCAN. There is no spin–orbit coupling, and no thermal or zero-point term. A cell's highest filled and lowest empty Kohn–Sham levels are given where they lie at the guest, shifted for its images, which can put them outside the gap.", "cells": "The film is modelled by 6 periodic cells, with no surface, which were chosen from 12 for a low energy and a wide gap. First the learned potential PET-MAD-S 1.6 quenched them from the melt at a median rate of about 60 K/ps, with springs to keep hot anions from pairing. r²SCAN, in an earlier build of our DFT code, then aged each by keeping whichever of over 100 local disturbances lowered it, and r²SCAN+rVV10 relaxed it to zero stress. This record uses 2 of them.", "check_against_measurements": "This film and charge haven't been checked. In the method's main check, which it missed, singly charged ions' barriers in SiO₂ and As₂Se₃ were about a quarter too low. Six looser comparisons were from 56% too low to 31% too high, and four disputed or doubtful measurements were missed by factors of 2 to 9.", "known_errors": "Cells' barriers scatter by a median 21% of their mean. A missed chain leaves a barrier too high, and a missed site too low. Searched twice as hard from another seed, 11 barriers under 2.8 eV moved by a mean of 7% (37% at worst). Higher ones are usually too high: 11 moved by a mean of 12% (39% at worst), mostly downwards. The RPA, at r²SCAN's structures, differed from 113 full shells' barriers by a mean of 4%, and VASP's r²SCAN from 14 barriers by 1%. In cells four times as large, 9 barriers at charge +1 moved by a mean of 1.4%, and 3 other saddles weren't found again. Real films have rarer and deeper traps, and other defects, than a few small cells do.", "film_alone": {"atoms_in_a_cell": {"Al": 48, "N": 16, "O": 48}, "density_g_per_cm3": 3.19, "r²SCAN_permittivity_at_Γ_as_a_median_of_three_cells": {"static": 8.93, "optical": 3.19}, "gap_at_Γ_eV": {"r²SCAN": 3.8, "r²SCAN+rVV10": 3.74, "PBEsol": 3.14, "HSE06": 4.7, "DD-PBE0": 5.99}}, "definitions": "A cell's barrier is the highest top on the lowest chain of hops found that takes the guest from its lowest site to a site at least 10 Å away, and counts from the lowest site. The search, in r²SCAN, pulled the guest from the low sites in many directions, ran elastic bands between some of them, converged the saddles that mattered, and relaxed to both sides of each. The other methods were run only at the first site and r²SCAN's one or two highest tops, so they can miss their own highest. It's that atom's own barrier, with no field and no other defect. The charge is the whole cell's, and the barrier has no correction for its images. The film's strain energy is that of its atoms as they stand, with the guest taken away, over the untouched film. Its lasting change compares the last site with the first, each emptied and relaxed. Two of the film's atoms count as bonded up to 0.33 Å over their covalent radii's sum, unless both are Si, Ge, B or P and they share two or more N, O or C neighbours. A bond is listed as broken or made only if their distance also changes by over 0.5 Å, and a metal's contacts with metals, Si or Ge aren't listed.", "this_charge's_mean_energy_over_the_stablest_at_mid-gap_eV": {"r²SCAN": 0.0, "HSE06": 0.0}, "mean_barrier_eV": {"r²SCAN": 3.64, "r²SCAN+rVV10": 3.66, "PBEsol": 3.19, "HSE06": 3.48, "DD-PBE0": 3.52}, "methods_spread_percent_of_r²SCAN's": 13, "methods_agree_on_the_cells'_order": false, "rates": {"about": "log₁₀ of the rate a second of such a move, from each method's mean barrier, with an assumed prefactor of 10¹³ a second, no field, and the film and the charge unchanged. An error of 0.2 eV is 1.5 powers of ten at 400 °C.", "100 °C": {"r²SCAN": -36.2, "r²SCAN+rVV10": -36.4, "PBEsol": -30.1, "HSE06": -34.0, "DD-PBE0": -34.5, "r²SCAN's_slowest_and_fastest_cells": [-36.3, -36.2]}, "400 °C": {"r²SCAN": -14.3, "r²SCAN+rVV10": -14.4, "PBEsol": -10.9, "HSE06": -13.1, "DD-PBE0": -13.4, "r²SCAN's_slowest_and_fastest_cells": [-14.3, -14.3]}}, "by_cell": {"cell 1": {"search": "5 paths that a learned potential proposed, 231 pulls and 11 bands met 110 sites and 23 converged saddles, in 8,669 force calls, of which the last 4,817 gained little or nothing.", "barrier_eV": {"r²SCAN": 3.65, "r²SCAN+rVV10": 3.62, "PBEsol": 3.07, "HSE06": 3.6, "DD-PBE0": 3.71}, "r²SCAN": {"lowest_site": {"film's_bonds_changed": {"broken": {"Al–N": 1, "Al–O": 4}, "made": {"Al–O": 5}}, "neighbours_Å": "N 1.92, O 1.99, O 2.02", "guest's_Bader_charge_e": 1.2, "cell's_moment_μB": 0, "highest_filled_level": {"over_the_film's_valence_edge_eV": -0.24, "share_on_the_guest": 0.35}, "film's_strain_energy_eV": 3.55, "atoms_within_3.6_Å_of_the_guest_xyz": "N -0.55 1.73 -0.63; O 0.24 0.29 1.95; O 1.89 0.71 -0.04; Al 1.01 -1.28 2.29; Al -2.09 1.81 0.59; O -1.44 -1.36 -2.04; Al 2.62 -0.44 -1.18; O 0.97 -2.53 1.06; Al 1.21 2.77 -0.64; N 1.53 -0.65 -2.65; Al 2.56 0.99 1.63; Al 0.13 -1.86 -2.69; Al -2.83 -0.35 -1.61; N -3.27 0.42 0.05; Al -1.40 2.17 -2.26; Al -0.09 2.28 2.62"}, "highest_top": {"distance_from_the_lowest_site_Å": 8.4, "film's_bonds_changed_since_then": {"broken": {"Al–O": 6}, "made": {"Al–O": 7, "Al–N": 1}}, "neighbours_Å": "O 1.89, O 1.96, O 2.09", "guest's_Bader_charge_e": 1.25, "cell's_moment_μB": 0, "lowest_empty_level": {"over_the_film's_valence_edge_eV": 1.81, "share_on_the_guest": 0.47}, "film's_strain_energy_eV": 3.68, "atoms_within_3.6_Å_of_the_guest_xyz": "O 1.14 -0.31 1.47; O 1.57 0.06 -1.17; O -1.65 -0.83 0.98; Al -1.51 0.61 2.06; N -0.06 1.99 1.74; Al 0.47 0.17 -2.63; Al 2.69 0.24 0.67; O -1.29 1.07 -2.33; O 0.41 2.65 -1.36; Al 0.99 2.84 0.28; Al -0.94 -2.42 -1.82; O -0.70 -3.10 -0.19; O 0.03 -1.48 -2.87; Al -3.04 -1.23 -0.14; Al -1.51 -2.70 1.38; N 2.71 2.09 0.16; Al 1.58 1.55 2.73; O -0.78 -0.18 3.43; Al 0.96 -1.13 3.21; N -2.62 -1.55 -1.88"}, "hops": [{"top_eV": 3.3, "neighbours_at_the_top_Å": "O 1.77, O 1.86, O 1.95, Al 2.34", "next_site_eV": 2.06, "neighbours_there_Å": "O 1.80, N 1.94, O 2.02, Al 2.60", "guest_moves_Å": 1.7, "film's_largest_move_Å": 2.3, "lesser_sites_passed": 2}, {"top_eV": 3.42, "neighbours_at_the_top_Å": "O 1.86, O 1.97, O 2.18, N 2.48, Al 2.92", "next_site_eV": 1.83, "neighbours_there_Å": "O 1.90, O 1.91, N 2.19, Al 2.67, Al 2.69", "guest_moves_Å": 2.3, "film's_largest_move_Å": 0.9, "lesser_sites_passed": 2}, {"top_eV": 2.92, "neighbours_at_the_top_Å": "O 1.79, O 1.88, Al 2.62", "next_site_eV": 1.37, "neighbours_there_Å": "O 1.85, O 1.93, O 1.95, Al 2.48", "guest_moves_Å": 2.9, "film's_largest_move_Å": 1.7, "lesser_sites_passed": 1}, {"top_eV": 2.49, "neighbours_at_the_top_Å": "O 1.94, O 2.01, O 2.21, N 2.24", "next_site_eV": 0.31, "neighbours_there_Å": "N 1.92, O 1.97, O 2.13", "guest_moves_Å": 2.8, "film's_largest_move_Å": 1.8, "lesser_sites_passed": 2}, {"top_eV": 2.34, "neighbours_at_the_top_Å": "O 2.07, O 2.12, O 2.14, N 2.42, Al 2.69", "next_site_eV": 1.01, "neighbours_there_Å": "O 1.89, N 1.95, O 2.09, Al 2.90", "guest_moves_Å": 2.1, "film's_largest_move_Å": 1.7, "lesser_sites_passed": 3}, {"top_eV": 3.65, "neighbours_at_the_top_Å": "O 1.89, O 1.96, O 2.09", "next_site_eV": 1.84, "neighbours_there_Å": "O 1.96, O 2.02, O 2.09", "guest_moves_Å": 5.2, "film's_largest_move_Å": 1.4, "lesser_sites_passed": 3}], "film's_bonds_changed_at_the_end": {"broken": {"Al–O": 5}, "made": {"Al–N": 1, "Al–O": 4}}, "lasting_change_in_the_film_eV": -0.76}}, "cell 2": {"search": "4 paths that a learned potential proposed, 307 pulls and 15 bands met 167 sites and 44 converged saddles, in 14,844 force calls, of which the last 5,329 gained little or nothing.", "barrier_eV": {"r²SCAN": 3.64, "r²SCAN+rVV10": 3.71, "PBEsol": 3.32, "HSE06": 3.36, "DD-PBE0": 3.34}, "r²SCAN": {"lowest_site": {"film's_bonds_changed": {"broken": {"Al–O": 7, "Al–N": 1}, "made": {"Al–N": 1, "Al–O": 12}}, "neighbours_Å": "O 1.89, O 1.94, O 1.99", "guest's_Bader_charge_e": 1.33, "cell's_moment_μB": 0, "film's_strain_energy_eV": 5.04, "atoms_within_3.6_Å_of_the_guest_xyz": "O -0.89 1.35 -0.98; O 1.62 1.08 0.01; O -0.05 0.66 1.88; O 2.21 -1.49 0.68; Al 1.28 1.88 1.69; O 1.97 0.16 -2.14; O 0.04 -2.90 0.36; Al 2.91 -0.51 -0.71; Al -2.11 0.60 -2.14; O -2.69 -0.12 1.60; Al 1.79 2.03 -1.63; Al -1.41 0.11 2.84; Al -0.83 3.18 -0.41; Al 1.67 -2.95 -0.46; O 0.65 3.28 0.82; O -2.32 -1.20 -2.27; Al -0.54 -2.76 2.08; O -2.14 2.65 0.90; O 0.64 -2.76 -2.20"}, "highest_top": {"distance_from_the_lowest_site_Å": 7.4, "film's_bonds_changed_since_then": {"broken": {"Al–O": 8, "Al–N": 1}, "made": {"Al–O": 6, "Al–N": 1}}, "neighbours_Å": "O 1.84, O 1.96, O 2.23, O 2.44, Al 2.61", "guest's_Bader_charge_e": 1.26, "cell's_moment_μB": 0, "highest_filled_level": {"over_the_film's_valence_edge_eV": -0.3, "share_on_the_guest": 0.3}, "film's_strain_energy_eV": 5.67, "atoms_within_3.6_Å_of_the_guest_xyz": "O 1.17 -0.43 -1.36; O -1.61 0.18 -1.10; O 1.27 1.81 0.29; O -1.59 0.84 1.65; O 0.14 -2.56 -0.17; Al 1.50 -1.94 0.90; Al -2.38 1.25 0.11; Al 0.40 -2.03 -1.86; O 2.71 -0.32 0.86; Al 2.77 0.97 -0.49; Al 0.03 3.11 0.01; N 0.55 -1.88 2.49; Al -0.18 -0.24 3.27; O -1.69 2.83 -0.24; Al 1.31 2.35 2.17; Al -2.18 -0.59 -2.66; Al -1.52 -3.18 0.26"}, "hops": [{"top_eV": 3.13, "neighbours_at_the_top_Å": "O 1.81, N 1.84, O 2.45, Al 2.46", "next_site_eV": 2.63, "neighbours_there_Å": "O 1.88, N 1.89, O 2.02, Al 2.40, O 2.45", "guest_moves_Å": 3.1, "film's_largest_move_Å": 1.1, "lesser_sites_passed": 2}, {"top_eV": 3.28, "neighbours_at_the_top_Å": "N 1.87, O 1.89, Al 2.39, O 2.46", "next_site_eV": 1.01, "neighbours_there_Å": "O 1.95, N 1.99, O 1.99", "guest_moves_Å": 2.4, "film's_largest_move_Å": 1.4, "lesser_sites_passed": 4}, {"top_eV": 3.64, "neighbours_at_the_top_Å": "O 1.84, O 1.96, O 2.23, O 2.44, Al 2.61", "next_site_eV": 2.57, "neighbours_there_Å": "O 1.84, O 1.92, O 1.95, Al 2.70", "guest_moves_Å": 2.5, "film's_largest_move_Å": 1.0, "lesser_sites_passed": 2}, {"top_eV": 3.11, "neighbours_at_the_top_Å": "O 1.85, O 1.87, O 2.00, Al 2.79, Al 2.98", "next_site_eV": 2.08, "neighbours_there_Å": "O 1.86, O 1.95, O 2.13, Al 2.91", "guest_moves_Å": 1.2, "film's_largest_move_Å": 1.2, "lesser_sites_passed": 1}, {"top_eV": 3.4, "neighbours_at_the_top_Å": "O 1.80, O 1.84, Al 2.58", "next_site_eV": 1.17, "neighbours_there_Å": "O 1.84, O 1.94, O 2.18", "guest_moves_Å": 2.9, "film's_largest_move_Å": 1.7}, {"top_eV": 1.39, "neighbours_at_the_top_Å": "O 1.90, O 1.91", "next_site_eV": 0.44, "neighbours_there_Å": "O 1.94, O 1.96, O 1.97", "guest_moves_Å": 0.8, "film's_largest_move_Å": 0.9}], "film's_bonds_changed_at_the_end": {"broken": {"Al–O": 2}, "made": {"Al–O": 2, "Al–N": 1}}, "lasting_change_in_the_film_eV": -0.52}}}, "run_times": ["further relaxations at one charge, in r²SCAN at the searches' cutoff, in our DFT code (113 atoms): 55 s on one H200.", "a stretch of the search for hops, in r²SCAN at the searches' cutoff, in our DFT code, 2 runs (113 atoms): 374 to 425 s each on one H200.", "searches for saddles and their ends with a learned potential, and not DFT, 4 runs (113 atoms): 478 to 644 s each on one shared H100.", "saddles from proposed paths, in r²SCAN at the searches' cutoff, in our DFT code (113 atoms): 76 s on one H200.", "bands that could complete a lower chain, in r²SCAN at the searches' cutoff, in our DFT code, 2 runs (113 atoms): 30 to 64 s each on one H100.", "single points in r²SCAN, with the search for lower states, in our DFT code, 8 runs (112 to 113 atoms): 80 to 515 s each on 8 vCPUs (AMD EPYC 9755).", "single points in r²SCAN, then r²SCAN+rVV10, then PBEsol, with the search for lower states, in our DFT code, 4 runs (113 atoms): 72 to 152 s each on 8 vCPUs (AMD EPYC 9755).", "single points in HSE06, then DD-PBE0, with the search for lower states, in our DFT code, 4 runs (113 atoms): 14 to 16 s each on one H100.", "relaxations of the film with the guest taken out, in r²SCAN at the searches' cutoff, in our DFT code, 2 runs (112 atoms): 185 to 340 s each on 4 vCPUs (AMD EPYC 9755).", "further relaxations at one charge, in r²SCAN at the searches' cutoff, in our DFT code (113 atoms): 59 s on one H100.", "a stretch of the search for hops, in r²SCAN at the searches' cutoff, in our DFT code, 2 runs (113 atoms): 386 to 993 s each on one H100.", "saddles from proposed paths, in r²SCAN at the searches' cutoff, in our DFT code (113 atoms): 85 s on one H100."]}